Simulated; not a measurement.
{"formula": "La4FeSb2S10", "space_group": "Pbcm", "property": "a calculation that gave no result", "of": {"calculation": "small strains"}, "method": {"name": "small strains, for the crystal as relaxed in r²SCAN", "program": "The DFT code for the ground state"}, "notes": ["The remaining notes are on the crystal's structure and ground state.", "r²SCAN can choose the wrong magnetic order, or give one to a crystal that really has none."], "caution": "The crystal's structure or ground state is in some doubt; see the notes after the results.", "structure": {"cell": {"a": 15.109, "b": 7.679, "c": 13.352}, "sites": [["La", "4c", 0.1245, 0.25, 0], ["La", "4c", 0.6256, 0.25, 0], ["La", "4d", 0.1907, 0.618, 0.25], ["La", "4d", 0.4376, 0.3773, 0.25], ["Fe", "4c", 0.3767, 0.25, 0], ["Sb", "4d", 0.0366, 0.9566, 0.25], ["Sb", "4d", 0.2841, 0.0455, 0.25], ["S", "4d", 0.1265, 0.2354, 0.25], ["S", "4d", 0.3739, 0.7598, 0.25], ["S", "8e", 0.0441, 0.5744, 0.1049], ["S", "8e", 0.2088, 0.588, 0.605], ["S", "8e", 0.2914, 0.0768, 0.6012], ["S", "8e", 0.4639, 0.0884, 0.1045]], "relaxed_in": "r²SCAN", "starting_structure": "a measured one from the Crystallography Open Database"}, "ground_state": {"method": "r²SCAN", "program": "dft", "energy_above_hull_meV_per_atom": 0, "magnetic_order": "antiferromagnetic"}, "notes_on_the_results": {"notes": ["A strained cell's calculation didn't finish.", "The remaining notes are on the crystal's structure and ground state.", "The ground state's band edges weren't searched for again with spin–orbit coupling, so its gap with that may be too wide.", "Without a U, the gap in r²SCAN of a compound with moments on an open d shell can be several times too narrow."]}, "run_times": {"this_calculation": ["r²SCAN relaxation in a fixed cell for the elastic constants, unfinished (68 atoms, 72 k-points, spin-polarised): 11 h on 16 vCPUs (AMD EPYC)."]}}